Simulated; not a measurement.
{"property": "binding energies and charge levels of a defect pair", "host": "diamond", "formula": "C", "space_group": "Fd-3m", "defect": "As on a site of C next to P on a site of C", "symbol": "As_C–P_C", "method": "The defects' values and the gaps are calculated by DFT, and not measured. The main ones are the hybrid HSE06's, with r²SCAN's beside them where those were obtained. The program is the DFT code, a plane-wave PAW code, at 420 eV, with one mean-value k-point in each supercell. In every functional the cell is held at r²SCAN's lattice, and the host's sites and the distances between them are r²SCAN's. At each charge r²SCAN relaxed many starts in the small cell (sites, bonds made or broken, spins and random moves), and the best of those in the main cell. HSE06 then relaxed the best few at the charges that might be stable, with further starts where a carrier might settle on one atom. In the main cell the lowest states' energies add r²SCAN's change from that k-point to a 2×2×2 mesh. Charged cells have Kumagai and Oba's correction (Phys. Rev. B 89, 195205), by our own code, with the static permittivity. Band edges are the perfect crystal's in the same functional, a hybrid's from a coarse mesh plus r²SCAN's change to a fine one, and they aren't shifted to the measured gap. A state of the pair counts only if its parts' own sites are within 1.33 times the shortest distance between such sites, or a guest that has left its site is itself that near. A charge that had seemed stable with them further apart had a second search, for nearest pairs alone. Some of the pair's states weren't run in the large cell. As a check of the size, r²SCAN's lowest structures were relaxed again in the large cell. There is no spin–orbit coupling, dispersion term or vibrational energy. Each run's spin is collinear and fixed. Open shells with no net spin were tried only on dangling bonds in a covalent crystal, or where some moments had turned over by themselves. Holes on separate anions were mostly tried only with parallel spins, so their net spin is undecided.", "known_error": "Against 60 measured levels of pairs, most of them in Si and none a deep one in an oxide, this method's HSE06 missed by 0.09 eV on average and by at most 0.42, so close levels or spins may be in the wrong order, and 14 of the 60 came out metastable or at or beyond a band's edge. Against 18 measured binding energies HSE06 missed by 0.21 eV on average and by at most 0.74, nearly always binding too strongly. Other functionals' values weren't checked against measurements. Levels in wide-gap oxides and nitrides are probably less sure, since they move with the share of exact exchange. The large cell moved about 95% of r²SCAN's levels and bindings by 0.09 eV or less, though it tends to move a layered host's further. Searching 61 defects again, with three times the random moves, found a lower state in HSE06 for 5 of them, by 0.2 to 0.5 eV, and at 7 of 183 stable charges.", "definitions": "The two parts are nearest neighbours of their kinds of site, and an interstitial lies beside its partner or on an atom beside it. A binding energy is the separate parts' energy less the pair's, so it's positive where they attract. At a fixed charge the parts share it in the cheapest way that their counted states allow, which may leave a hole (h⁺) or an electron (e⁻) to the crystal. At a given Fermi level each has its own stable charge, and electrons come and go at that level. A neutral defect is the lowest of its neutral state and its charged ones with their carriers given to the crystal, at the band's edge or self-trapped. Each charge has the lowest sites, shape and spin that were found for it, so a level may join states on unlike sites. Levels are thermodynamic. Stable charges, structures and unlabelled values are HSE06's. A level at or just beyond an edge is of a localised state, and may lie inside the real gap, above all where HSE06's is too narrow. Another functional's values are for the same charges, from its own valence band, and may lie outside its own gap. They're left out where no such state was obtained in it, or its lowest isn't counted. A state isn't counted if a carrier has over 30% of its weight spread on the far half of the atoms, so shallow, hydrogen-like levels are missing, and such a donor or acceptor shows as charged across the gap. Nor is one in which the host breaks down at an extreme charge, by joining its anions with more holes than the parts bring or by further atoms leaving their sites, though most that have a milder charge's shape do count, as do most pairs with v_O at +2. Such states weren't searched in full. Where a note says that a state is so much lower as another defect, with its parts further apart or in a distorted cell, that is before any charge correction. A state's energy is its cell's less the perfect cell's, with its electrons exchanged at the valence band's top and no reservoir for its atoms. Its nearest atoms are in Å from its middle. An atom's moment is the spin in its share of the cell, which can be a neighbour's dangling bond's. A small v is a vacancy.", "notes_with_values_in_HSE06_unless_they_name_another_method": ["Some of these results are doubtful; see the notes after them."], "band_gap_eV": {"HSE06": 5.3, "r2SCAN": 4.36}, "binding_energies": {"at_fixed_charge": [{"reaction": "As_C(+1) + P_C(+1) → As_C–P_C(+2)", "binding_eV": {"HSE06": -2.92, "r2SCAN": -2.9, "r2SCAN_in_the_large_cell": -2.86}}, {"reaction": "As_C(+1) + P_C(0) → As_C–P_C(+1)", "binding_eV": {"HSE06": -1.16, "r2SCAN": -1.26}}, {"reaction": "As_C(0) + P_C(0) → As_C–P_C(0)", "binding_eV": {"HSE06": 0.32, "r2SCAN": -0.07}}, {"reaction": "As_C(0) + P_C(0) + e⁻ → As_C–P_C(-1)", "binding_eV": {"HSE06": 0.37}}], "by_fermi_level_in_HSE06": [{"fermi_level": "the valence band's top", "reaction": "As_C(+1) + P_C(+1) → As_C–P_C(+2)", "binding_eV": {"HSE06": -2.92}}, {"fermi_level": "mid-gap", "reaction": "As_C(+1) + P_C(+1) → As_C–P_C(+2)", "binding_eV": {"HSE06": -2.92}}, {"fermi_level": "the conduction band's bottom", "reaction": "As_C(0) + P_C(0) + e⁻ → As_C–P_C(-1)", "binding_eV": {"HSE06": 0.37}}], "between_neutral_defects_in_HSE06": {"binding_eV": {"HSE06": 0.32}, "with_their_carriers_in_the_crystal": []}, "further_apart_in_r2SCAN": {"charge": 2, "about": "Some pairings beyond nearest neighbours, on the nearest pair's kinds of site, each relaxed once at its spin, with no search. A negative energy means that it's bound more strongly.", "pairings": [{"sites_apart_Å": 2.52, "energy_above_the_nearest_pair_eV": {"r2SCAN": -1.99}}, {"sites_apart_Å": 2.95, "energy_above_the_nearest_pair_eV": {"r2SCAN": -2.21}}, {"sites_apart_Å": 3.56, "energy_above_the_nearest_pair_eV": {"r2SCAN": -2.22}}]}}, "stable_charges_in_HSE06": [2, 1, 0, -1], "charge_transition_levels": [{"transition": "(+2/+1)", "above_valence_band_eV": {"HSE06": 3.06, "r2SCAN": 2.44}, "below_conduction_band_in_HSE06_eV": 2.25}, {"transition": "(+1/0)", "above_valence_band_eV": {"HSE06": 3.61, "r2SCAN": 3.15}, "below_conduction_band_in_HSE06_eV": 1.69}, {"transition": "(0/-1)", "above_valence_band_eV": {"HSE06": 5.25, "r2SCAN": 4.65}, "below_conduction_band_in_HSE06_eV": 0.05}], "levels_at_or_just_beyond_an_edge_in_HSE06": [{"transition": "(-1/-2)", "above_valence_band_eV": {"HSE06": 5.31, "r2SCAN": 4.79}, "below_conduction_band_in_HSE06_eV": 0.0}], "parts_alone": {"As_C": {"stable_charges_in_HSE06": [1, 0], "charge_transition_levels": [{"transition": "(+1/0)", "above_valence_band_eV": {"HSE06": 5.09, "r2SCAN": 4.33, "r2SCAN_in_the_large_cell": 4.23}, "below_conduction_band_in_HSE06_eV": 0.21}]}, "P_C": {"stable_charges_in_HSE06": [1, 0], "charge_transition_levels": [{"transition": "(+1/0)", "above_valence_band_eV": {"HSE06": 4.82, "r2SCAN": 4.09, "r2SCAN_in_the_large_cell": 4.04}, "below_conduction_band_in_HSE06_eV": 0.49}]}}, "states": [{"method": "HSE06, with r²SCAN's change to the finer mesh in its energy", "charge": 2, "stable_for_fermi_levels_eV": [0.0, 3.06], "net_spin_μB": 0, "structure": "One As lies on a 4-fold site of C, with 3 C at 1.75 Å and 1 P at 1.99 Å. One P lies on a 4-fold site of C, with 3 C at 1.68 Å and 1 As at 1.99 Å. Those two atoms are 1.99 Å apart.", "energy_eV": {"HSE06": -5100.704}, "of_which_Kumagai_Oba_correction_eV": 1.752, "nearest_atoms": ["As 0.57 -0.57 0.57", "P -0.57 0.57 -0.57", "C 0.57 1.44 -1.44", "C -1.44 -0.57 -1.44", "C -1.44 1.44 0.57", "C 1.51 0.57 1.51", "C -0.57 -1.51 1.51", "C 1.51 -1.51 -0.57"]}, {"method": "HSE06, with r²SCAN's change to the finer mesh in its energy", "charge": 1, "stable_for_fermi_levels_eV": [3.06, 3.61], "net_spin_μB": 1, "structure": "One As lies on a 4-fold site of C, with 3 C at 1.76 to 1.77 Å and 1 P at 2.05 Å. One P lies 0.46 Å from a 4-fold site of C, with 3 C at 1.69 Å and 1 As at 2.05 Å. Those two atoms are 2.05 Å apart. Its largest moments, in μB, are 0.36 on P.", "energy_eV": {"HSE06": -5097.648}, "of_which_Kumagai_Oba_correction_eV": 0.573, "nearest_atoms": ["As 0.59 -0.59 0.59", "P -0.59 0.59 -0.59", "C -1.35 -0.72 -1.35", "C 0.71 1.35 -1.35", "C -1.35 1.35 0.71", "C -0.46 -1.59 1.59", "C 1.59 0.46 1.59", "C 1.59 -1.59 -0.46"]}, {"method": "HSE06, with r²SCAN's change to the finer mesh in its energy", "charge": 0, "stable_for_fermi_levels_eV": [3.61, 5.25], "net_spin_μB": 0, "structure": "One As lies on a 4-fold site of C, with 4 C at 1.79 to 2.24 Å and 1 P at 2.11 Å. One P lies 0.70 Å from a 4-fold site of C, with 4 C at 1.59 to 1.86 Å and 1 As at 2.11 Å. Those two atoms are 2.11 Å apart. Of the host's other atoms, these have drawn apart: C–C from 1.54 to 2.29 Å.", "energy_eV": {"HSE06": -5094.035}, "of_which_Kumagai_Oba_correction_eV": 0, "nearest_atoms": ["As 0.50 -0.66 0.66", "P -0.50 0.66 -0.66", "C 1.06 0.88 -0.88", "C -1.35 -0.74 -1.23", "C -1.35 1.22 0.74", "C 1.56 0.30 1.74", "C 1.56 -1.74 -0.30", "C -0.44 -1.74 1.74", "C -0.63 1.97 -1.97"], "next_state_found": {"method": "HSE06", "higher_by_eV": {"HSE06": 0.78}, "net_spin_μB": 0, "structure": "One P lies between the sites, with 6 C at 1.69 to 2.18 Å and 1 As at 2.39 Å. One As lies on a 4-fold site of C, with 5 C at 1.78 to 1.95 Å and 1 P at 2.39 Å. A 4-fold site of C is empty, 1.03 Å from the P and 1.40 Å from the As. Those two atoms are 2.39 Å apart. Of the host's other atoms, these have drawn apart: C–C from 1.54 to 2.39 Å and C–C from 1.54 to 2.39 Å."}}, {"method": "HSE06, with r²SCAN's change to the finer mesh in its energy", "charge": -1, "stable_for_fermi_levels_eV": [5.25, 5.3], "net_spin_μB": 1, "structure": "One P lies between the sites, with 6 C at 1.69 to 2.18 Å and 1 As at 2.34 Å. One As lies on a 4-fold site of C, with 5 C at 1.83 to 1.98 Å and 1 P at 2.34 Å. A 4-fold site of C is empty, 1.03 Å from the P and 1.35 Å from the As. Those two atoms are 2.34 Å apart. Of the host's other atoms, these have drawn apart: C–C from 1.54 to 2.37 Å and C–C from 1.54 to 2.38 Å. Its largest moments, in μB, are 0.24 on As.", "energy_eV": {"HSE06": -5088.781}, "of_which_Kumagai_Oba_correction_eV": 0.055, "nearest_atoms": ["P -0.56 0.79 -0.56", "As 0.68 -0.76 0.68", "C 1.11 0.59 -0.69", "C -0.69 0.59 1.11", "C -1.10 -0.87 -1.10", "C 1.82 0.09 1.82", "C -2.02 1.88 -0.38", "C -0.38 1.88 -2.02", "C 1.80 -1.94 -0.21", "C -0.21 -1.94 1.80"], "next_state_found": {"method": "HSE06", "higher_by_eV": {"HSE06": 0.3}, "net_spin_μB": 1, "structure": "One P lies 0.78 Å from a 4-fold site of C, with 4 C at 1.58 to 1.81 Å and 1 As at 2.14 Å. One As lies on a 4-fold site of C, with 4 C at 1.81 to 2.25 Å and 1 P at 2.14 Å. Those two atoms are 2.14 Å apart. Of the host's other atoms, these have drawn apart: C–C from 1.54 to 2.30 Å. Its largest moments, in μB, are 0.17 on P."}}, {"method": "HSE06, with r²SCAN's change to the finer mesh in its energy", "charge": -2, "stable_for_fermi_levels_eV": null, "net_spin_μB": 0, "structure": "One P lies between the sites, with 7 C at 1.69 to 2.11 Å and 1 As at 2.38 Å. One As lies on a 4-fold site of C, with 5 C at 1.81 to 1.93 Å and 1 P at 2.38 Å. A 4-fold site of C is empty, 1.16 Å from the P and 1.33 Å from the As. Those two atoms are 2.38 Å apart. Of the host's other atoms, these have drawn apart: C–C from 1.54 to 2.42 Å, C–C from 1.54 to 2.43 Å and C–C from 1.54 to 2.29 Å.", "energy_eV": {"HSE06": -5083.473}, "of_which_Kumagai_Oba_correction_eV": 0.71}, {"method": "HSE06, with r²SCAN's change to the finer mesh in its energy", "charge": -3, "stable_for_fermi_levels_eV": null, "net_spin_μB": 1, "structure": "One P lies between the sites, with 7 C at 1.70 to 2.11 Å and 1 As at 2.35 Å. One As lies on a 4-fold site of C, with 5 C at 1.85 to 1.96 Å and 1 P at 2.35 Å. A 4-fold site of C is empty, 1.15 Å from the P and 1.29 Å from the As. Those two atoms are 2.35 Å apart. Of the host's other atoms, these have drawn apart: C–C from 1.54 to 2.40 Å, C–C from 1.54 to 2.41 Å and C–C from 1.54 to 2.31 Å. Its largest moments, in μB, are 0.20 on As and 0.11 on P.", "energy_eV": {"HSE06": -5077.622}, "of_which_Kumagai_Oba_correction_eV": 1.883}, {"method": "HSE06, with r²SCAN's change to the finer mesh in its energy", "charge": -4, "stable_for_fermi_levels_eV": null, "net_spin_μB": 0, "structure": "One P lies between the sites, with 7 C at 1.70 to 2.12 Å and 1 As at 2.33 Å. One As lies on a 4-fold site of C, with 6 C at 1.88 to 2.35 Å and 1 P at 2.33 Å. A 4-fold site of C is empty, 1.14 Å from the P and 1.26 Å from the As. Those two atoms are 2.33 Å apart. Of the host's other atoms, these have drawn apart: C–C from 1.54 to 2.38 Å, C–C from 1.54 to 2.38 Å and C–C from 1.54 to 2.32 Å.", "energy_eV": {"HSE06": -5070.696}, "of_which_Kumagai_Oba_correction_eV": 3.645}], "search": {"charges_tried": [-4, -3, -2, -1, 0, 1, 2, 3, 4], "r2SCAN_relaxations_in_the_small_cell": 555, "r2SCAN_relaxations_in_the_main_cell": 43, "HSE06_relaxations": 21}, "host_crystal": {"lattice": "relaxed in r²SCAN", "primitive_cell_Å": ["0.0000 1.7800 -1.7800", "-1.7800 -1.7800 0.0000", "0.0000 1.7800 1.7800"], "atoms_Å": ["C -1.3350 0.4450 -1.3350", "C -0.4450 1.3350 1.3350"], "static_permittivity_in_r2SCAN_xx_yy_zz": [5.8, 5.8, 5.8], "supercells": {"small": {"atoms": 96, "nearest_image_Å": 8.7}, "main": {"atoms": 216, "nearest_image_Å": 10.7, "matrix": [[-3, 0, 3], [-3, 0, -3], [-3, -6, -3]], "k_point": [0.23, -0.23, -0.25]}, "large": {"atoms": 512, "nearest_image_Å": 14.2}}}, "notes_on_the_results": {"notes_with_values_in_HSE06_unless_they_name_another_method": ["As_C–P_C(0) was, in r²SCAN, 1.32 eV lower with its parts further apart, which isn't counted.", "As_C–P_C(0) was, in HSE06, 1.38 eV lower with its parts further apart, which isn't counted.", "As_C–P_C(-1) was, in r²SCAN, 2.59 eV lower with its parts further apart, which isn't counted.", "As_C–P_C(-1) was, in HSE06, 2.54 eV lower with its parts further apart, which isn't counted.", "As_C–P_C(-2) was, in r²SCAN, 2.88 eV lower with its parts further apart, which isn't counted.", "As_C–P_C(-2) was, in HSE06, 2.77 eV lower with its parts further apart, which isn't counted."]}, "run_times": ["search of many r²SCAN relaxations, four at a time, in the small cell, 16 runs (96 atoms): 261 to 1,115 s each on 16 vCPUs (AMD EPYC, Intel Xeon).", "r²SCAN relaxation, in the main cell, 46 runs: 29 to 296 s each on 8 vCPUs (AMD EPYC, Intel Xeon).", "HSE06 band edges, in the primitive cell (2 atoms): 8 s on 32 vCPUs (AMD EPYC).", "r²SCAN band edges, in the primitive cell, 2 runs (2 atoms): 6 to 27 s each on 32 vCPUs (AMD EPYC).", "HSE06 relaxation, in the main cell, 10 runs: 4 to 12 s each on one H100.", "r²SCAN single point, in the main cell on 2×2×2 k-points, 27 runs: 35 to 239 s each on 16 vCPUs (AMD EPYC, Intel Xeon).", "r²SCAN single point, in the main cell, 10 runs: 19 to 55 s each on 8 vCPUs (AMD EPYC, Intel Xeon).", "r²SCAN relaxation, in the large cell: 44 s on 32 vCPUs (AMD EPYC).", "r²SCAN relaxation, in the large cell, 4 runs: 6 to 8 s each on one H100.", "HSE06 relaxation, in the main cell, 12 runs: 156 to 695 s each on 16 vCPUs (Intel Xeon).", "r²SCAN relaxation, in the main cell: 161 s on 16 vCPUs (Intel Xeon)."]}